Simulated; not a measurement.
{"series": "Ti adatoms at steps of Ir", "what_changes": "the step", "about": "These values are gathered from the members' own records, and the series may have further members that aren't given here. A pair of members is compared in the methods that have both. The methods disagree on it if two put it in opposite orders, each by more than any stated margin, and it's otherwise too close to tell if one is within that margin. Signs are counted likewise. A percentage is null where the mean size is within the margin. Agreement between methods doesn't show that they're right.", "quantities": [{"quantity": "barrier for hopping along the step's foot, in eV", "methods_and_checks": ["Plane-wave PAW in the DFT code. Sites and paths were searched on a learned potential that was corrected to each member's first method, and were converged in every semilocal one, while any hybrid's values are single points. The steps lie only four to six rows apart, and wider terraces weren't tried. That, the slab's thinness and its k-mesh can each move a small value by a large part of itself. A barrier for hopping is the highest saddle on the lowest route that was found from the adatom's lowest site to a copy of it, less that site's energy. Against 5 measured barriers along steps, r²SCAN+rVV10's median error is 35% (0.27 eV), and against 10 measured Ehrlich–Schwoebel barriers it is 0.15 eV (120% of their mean size), with 0.68 eV the worst. PBEsol's are 39% and 136%, and RPBE's 30% and 98%. Always guessing the median measured value would err by 18% and 0.05 eV (44%), so both miss our marks. It was noticed afterwards that one measured descent probably counts from a trap at the step's brink. Counted so, r²SCAN+rVV10's median error falls to 0.10 eV (85%), which still misses. Real steps have kinks, at which descent can be easier."], "members": [{"member": "a B step (with a triangular microfacet) of Ir(111)", "note": "Its own record lists a doubt.", "r²SCAN+rVV10": 0.399, "PBEsol": 0.356, "RPBE": 0.326}, {"member": "a close-packed step of Ir(100)", "r²SCAN+rVV10": 0.793, "PBEsol": 0.79, "RPBE": 0.743}, {"member": "an A step (with a square microfacet) of Ir(111)", "r²SCAN+rVV10": 0.722, "PBEsol": 0.726, "RPBE": 0.69}], "agreement": {"margin": 0.02, "all methods": {"on_each_member's_sign": {"agree": 3, "disagree": 0}, "on_each_pair's_order": {"agree": 3, "disagree": 0}}, "PBEsol against r²SCAN+rVV10": {"on_each_member's_sign": {"agree": 3, "disagree": 0}, "on_each_pair's_order": {"agree": 3, "disagree": 0}, "mean_difference": -0.014, "mean_absolute_difference_as_percent_of_the_mean_size": 2.6, "mean_absolute_difference_in_changes_between_members_as_percent_of_their_mean_size": 11.9}, "RPBE against r²SCAN+rVV10": {"on_each_member's_sign": {"agree": 3, "disagree": 0}, "on_each_pair's_order": {"agree": 3, "disagree": 0}, "mean_difference": -0.0517, "mean_absolute_difference_as_percent_of_the_mean_size": 8.1, "mean_absolute_difference_in_changes_between_members_as_percent_of_their_mean_size": 10.4}}}, {"quantity": "Ehrlich–Schwoebel barrier, by a hop, in eV", "methods_and_checks": ["Plane-wave PAW in the DFT code. Sites and paths were searched on a learned potential that was corrected to each member's first method, and were converged in every semilocal one, while any hybrid's values are single points. The steps lie only four to six rows apart, and wider terraces weren't tried. That, the slab's thinness and its k-mesh can each move a small value by a large part of itself. An Ehrlich–Schwoebel barrier is the descent's saddle less that of the terrace's hop. Against 5 measured barriers along steps, r²SCAN+rVV10's median error is 35% (0.27 eV), and against 10 measured Ehrlich–Schwoebel barriers it is 0.15 eV (120% of their mean size), with 0.68 eV the worst. PBEsol's are 39% and 136%, and RPBE's 30% and 98%. Always guessing the median measured value would err by 18% and 0.05 eV (44%), so both miss our marks. It was noticed afterwards that one measured descent probably counts from a trap at the step's brink. Counted so, r²SCAN+rVV10's median error falls to 0.10 eV (85%), which still misses. Real steps have kinks, at which descent can be easier."], "members": [{"member": "a B step (with a triangular microfacet) of Ir(111)", "note": "Its own record lists a doubt.", "r²SCAN+rVV10": 0.438, "PBEsol": 0.37, "RPBE": 0.366}, {"member": "a close-packed step of Ir(100)", "RPBE": 0.684}, {"member": "an A step (with a square microfacet) of Ir(111)", "r²SCAN+rVV10": 0.525, "RPBE": 0.437}]}, {"quantity": "Ehrlich–Schwoebel barrier, by exchange, in eV", "methods_and_checks": ["Plane-wave PAW in the DFT code. Sites and paths were searched on a learned potential that was corrected to each member's first method, and were converged in every semilocal one, while any hybrid's values are single points. The steps lie only four to six rows apart, and wider terraces weren't tried. That, the slab's thinness and its k-mesh can each move a small value by a large part of itself. An Ehrlich–Schwoebel barrier is the descent's saddle less that of the terrace's hop. Against 5 measured barriers along steps, r²SCAN+rVV10's median error is 35% (0.27 eV), and against 10 measured Ehrlich–Schwoebel barriers it is 0.15 eV (120% of their mean size), with 0.68 eV the worst. PBEsol's are 39% and 136%, and RPBE's 30% and 98%. Always guessing the median measured value would err by 18% and 0.05 eV (44%), so both miss our marks. It was noticed afterwards that one measured descent probably counts from a trap at the step's brink. Counted so, r²SCAN+rVV10's median error falls to 0.10 eV (85%), which still misses. Real steps have kinks, at which descent can be easier."], "members": [{"member": "a B step (with a triangular microfacet) of Ir(111)", "note": "Its own record lists a doubt.", "r²SCAN+rVV10": 0.477, "PBEsol": 0.52, "RPBE": 0.446}, {"member": "a close-packed step of Ir(100)", "RPBE": 0.553}, {"member": "an A step (with a square microfacet) of Ir(111)", "r²SCAN+rVV10": 0.599, "PBEsol": 0.614, "RPBE": 0.506}]}, {"quantity": "energy at the step's foot, from the terrace, in eV", "methods_and_checks": ["Plane-wave PAW in the DFT code. Sites and paths were searched on a learned potential that was corrected to each member's first method, and were converged in every semilocal one, while any hybrid's values are single points. The steps lie only four to six rows apart, and wider terraces weren't tried. That, the slab's thinness and its k-mesh can each move a small value by a large part of itself. It is negative where the step's foot binds the adatom more strongly than the terrace does. It wasn't checked against measurements."], "members": [{"member": "a B step (with a triangular microfacet) of Ir(111)", "note": "Its own record lists a doubt.", "r²SCAN+rVV10": -0.708, "PBEsol": -0.702, "RPBE": -0.543}, {"member": "a close-packed step of Ir(100)", "r²SCAN+rVV10": -0.353, "PBEsol": -0.362, "RPBE": -0.294}, {"member": "an A step (with a square microfacet) of Ir(111)", "r²SCAN+rVV10": -1.24, "PBEsol": -1.214, "RPBE": -1.058}], "agreement": {"margin": 0.02, "all methods": {"on_each_member's_sign": {"agree": 3, "disagree": 0}, "on_each_pair's_order": {"agree": 3, "disagree": 0}}, "PBEsol against r²SCAN+rVV10": {"on_each_member's_sign": {"agree": 3, "disagree": 0}, "on_each_pair's_order": {"agree": 3, "disagree": 0}, "mean_difference": 0.00767, "mean_absolute_difference_as_percent_of_the_mean_size": 1.8, "mean_absolute_difference_in_changes_between_members_as_percent_of_their_mean_size": 3.9}, "RPBE against r²SCAN+rVV10": {"on_each_member's_sign": {"agree": 3, "disagree": 0}, "on_each_pair's_order": {"agree": 3, "disagree": 0}, "mean_difference": 0.135, "mean_absolute_difference_as_percent_of_the_mean_size": 17.6, "mean_absolute_difference_in_changes_between_members_as_percent_of_their_mean_size": 13.9}}}, {"quantity": "adsorption energy at the step's foot, in eV", "methods_and_checks": ["Plane-wave PAW in the DFT code. Sites and paths were searched on a learned potential that was corrected to each member's first method, and were converged in every semilocal one, while any hybrid's values are single points. The steps lie only four to six rows apart, and wider terraces weren't tried. That, the slab's thinness and its k-mesh can each move a small value by a large part of itself. An adsorption energy is from the clean slab and the free atom, and is negative where the atom binds. Against 26 measured adsorption energies of metal atoms, nearly all on metals, r²SCAN+rVV10's median error is 26% (0.53 eV; always guessing the measured median gives 15%), and it binds too strongly in 21. That misses our mark of 10%."], "members": [{"member": "a B step (with a triangular microfacet) of Ir(111)", "note": "Its own record lists a doubt.", "r²SCAN+rVV10": -7.194, "PBEsol": -7.948, "RPBE": -6.709}, {"member": "a close-packed step of Ir(100)", "r²SCAN+rVV10": -7.731, "PBEsol": -8.452, "RPBE": -7.214}, {"member": "an A step (with a square microfacet) of Ir(111)", "r²SCAN+rVV10": -7.752, "PBEsol": -8.457, "RPBE": -7.232}], "agreement": {"margin": 0.02, "all methods": {"on_each_member's_sign": {"agree": 3, "disagree": 0}, "on_each_pair's_order": {"agree": 2, "disagree": 0, "too_close_to_tell": 1}}, "PBEsol against r²SCAN+rVV10": {"on_each_member's_sign": {"agree": 3, "disagree": 0}, "on_each_pair's_order": {"agree": 2, "disagree": 0, "too_close_to_tell": 1}, "mean_difference": -0.727, "mean_absolute_difference_as_percent_of_the_mean_size": 9.6, "mean_absolute_difference_in_changes_between_members_as_percent_of_their_mean_size": 8.8}, "RPBE against r²SCAN+rVV10": {"on_each_member's_sign": {"agree": 3, "disagree": 0}, "on_each_pair's_order": {"agree": 2, "disagree": 0, "too_close_to_tell": 1}, "mean_difference": 0.507, "mean_absolute_difference_as_percent_of_the_mean_size": 6.7, "mean_absolute_difference_in_changes_between_members_as_percent_of_their_mean_size": 6.3}}}]}